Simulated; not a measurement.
{"material": "amorphous Ge₁₆S₅₀Te₃₄", "nominal_atomic_percent": {"Ge": 16.0, "S": 50.0, "Te": 34.0}, "how_its_cells_were_made": "A learned potential (a NEP) cooled 6 melts of about 100 atoms (starting temperature 1200 K) at 0.7 K/ps, under 0.3 GPa, and another, PET-MAD, annealed them. VASP, in r²SCAN+rVV10 without spin, then relaxed each glass's atoms and volume at 0 K. The melts were cooled under a load, which was chosen to bring six trial glasses near their measured densities. So fast a quench leaves more disorder than a real glass has, and the composition may really crystallise or unmix.", "cell": "Number 1 of 6. One cell's values scatter about the glass's.", "atoms_in_the_cell": {"Ge": 16, "S": 50, "Te": 34}, "structure": {"method": "A learned potential's quench, last relaxed in r²SCAN+rVV10 by our DFT code.", "cubic_cell_side_angstrom": 14.458, "positions_angstrom": {"Ge": [[14.32, 3.24, 4.5], [10.49, 6.98, 5.48], [7.73, 13.27, 4.35], [3.9, 12.32, 12.98], [6.1, 9.7, 13.76], [11.7, 6.83, 8.94], [4.65, 11.48, 9.71], [10.68, 8.22, 2.32], [9.71, 1.03, 2.55], [6.05, 11.35, 6.64], [12.34, 1.05, 4.98], [2.95, 3.65, 5.94], [8.82, 9.94, 4.65], [14.07, 9.17, 13.64], [13.09, 9.05, 10.33], [1.68, 10.32, 11.12]], "S": [[8.47, 6.04, 5.2], [6.21, 12.57, 2.92], [3.53, 9.06, 6.53], [3.99, 10.44, 14.13], [10.31, 0.06, 7.91], [8.31, 0.76, 10.75], [1.3, 8.49, 12.33], [4.16, 6.34, 10.98], [6.41, 8.95, 11.64], [5.51, 12.54, 11.47], [8.87, 14.38, 0.87], [0.22, 10.91, 0.34], [12.17, 6.39, 14.42], [12.07, 3.26, 4.88], [12.25, 9.34, 12.36], [0.11, 1.02, 4.8], [4.45, 5.25, 5.6], [3.53, 2.12, 7.46], [8.29, 0.98, 4.28], [6.45, 10.66, 8.7], [13.82, 6.98, 9.79], [0.25, 4.05, 2.48], [12.22, 0.18, 7.07], [6.79, 9.61, 5.46], [13.73, 7.5, 0.69], [14.41, 10.75, 9.76], [0.74, 2.5, 9.92], [11.84, 5.91, 6.91], [3.99, 14.32, 13.98], [10.83, 12.04, 10.1], [3.42, 12.76, 8.42], [10.5, 5.76, 10.42], [7.57, 11.17, 14.32], [0.85, 4.45, 6.13], [11.62, 0.02, 3.14], [6.91, 13.38, 6.42], [5.05, 1.03, 10.27], [3.57, 9.61, 10.25], [9.9, 12.54, 8.32], [10.43, 9.17, 5.98], [11.68, 6.69, 3.59], [10.08, 3.19, 2.06], [2.81, 2.31, 4.17], [11.91, 10.08, 2.46], [1.89, 12.34, 11.99], [10.44, 7.53, 0.22], [6.81, 0.48, 9.38], [9.56, 12.01, 4.3], [11.29, 9.05, 9.03], [8.56, 8.67, 2.84]], "Te": [[10.69, 0.24, 13.42], [8.31, 4.58, 7.14], [7.61, 6.42, 9.03], [5.75, 4.23, 3.73], [4.35, 3.64, 13.87], [0.12, 2.42, 14.14], [2.32, 7.78, 3.12], [1.63, 8.13, 7.64], [9.1, 11.73, 12.03], [12.31, 0.33, 10.86], [2.77, 13.91, 1.59], [0.34, 11.92, 3.57], [6.46, 4.35, 12.12], [9.05, 3.12, 10.3], [0.3, 4.83, 12.94], [7.89, 3.9, 1.37], [0.52, 0.96, 11.69], [3.38, 11.52, 6.18], [3.0, 4.08, 2.46], [11.84, 3.17, 10.43], [2.74, 5.86, 14.12], [14.09, 8.68, 5.87], [10.78, 11.42, 0.77], [4.67, 0.02, 3.45], [4.85, 3.28, 9.19], [8.79, 9.02, 11.49], [4.81, 6.47, 8.67], [2.74, 10.57, 3.14], [5.86, 7.35, 0.45], [12.95, 12.73, 14.13], [5.03, 8.06, 2.96], [7.43, 2.19, 13.69], [14.38, 11.4, 6.23], [2.49, 4.28, 10.62]]}}, "density": {"method": "The volume that VASP's r²SCAN+rVV10 gave after the learned potential's quench.", "known_error": "It was about 4% under the measured density in 32 chalcogenide glasses and films.", "g_per_cm3": 3.9}, "thermal_conductivity": {"method": "Calculated by the harmonic theory of Allen and Feldman, in r²SCAN+rVV10 without spin, by our plane-wave PAW DFT code. That relaxed the cell's atoms again at its volume, to 0.003 eV/Å, and found its force constants by perturbation theory, at 300 eV and Γ. They were interpolated to 4×4×4 wavevectors. The long-ranged forces of the Born charges are left out in this cell, where the filled and empty levels at that k-point, which may be a defect's, lie within 0.5 eV, and the levels there are smeared by 0.05 eV. A mode's diffusivity sums its couplings to the others by the heat flux, and we gave that sum's delta function a Gaussian's standard deviation of 0.45 meV, which is four spacings of the lower half of the modes. The modes have Bose–Einstein statistics, and the structure is frozen at every temperature. Anharmonicity, the long free paths of sound waves, any electrons' heat and a film's interfaces are left out.", "known_error": "It usually reads low, and it failed its check on changes. For about 35 chalcogenide glasses and films at room temperature, it gave a median of about 0.75 of the measured value, and 0.6 to 1.15 for eight in ten. Most bulk selenides read about 0.7, as did Ge₂Sb₂Te₅, the best-measured film, while one laboratory's films and two Te-rich glasses mostly read high. It followed the changes among bulk Ge–Ga–Se glasses, but among like tellurides it did worse than assuming none. Other temperatures are unchecked, and many such glasses soften or crystallise below 600 K.", "at_300_k_w_per_m_k": 0.151, "along_x_y_and_z_at_300_k_w_per_m_k": [0.161, 0.111, 0.182], "by_temperature_w_per_m_k": {"100 K": 0.134, "150 K": 0.143, "200 K": 0.148, "250 K": 0.15, "300 K": 0.151, "400 K": 0.153, "500 K": 0.154, "600 K": 0.154}}, "run_times": ["r²SCAN+rVV10 relaxation, perturbation theory and Allen–Feldman sums in our DFT code (100 atoms): 771 s on 16 vCPUs (AMD EPYC)."]}